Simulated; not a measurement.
{"formula": "Bi2AlCrO6", "space_group": "R3", "property": "magnetic ordering temperature, exchange couplings and magnons", "method": {"name": "r²SCAN+U (U = 1 eV on Cr) fit to collinear orders' energies, with a classical Monte Carlo", "program": "The DFT code and UppASD 6.0.2", "known_error": "On oxides and fluorides with a U it was mostly too low, and came within a quarter of the measured ordering temperature for 7 of 9 in our first test but only 1 of 11 in a second, where it gave 0.1 to 2 times the measured one, and it was far too high for a ferromagnetic iodide."}, "notes": ["These values belong to the calculated collinear order, which may well not be the real one, and another order would have others.", "The couplings are from the energies of collinear orders, with the relaxed crystal held. 12 runs were made, in cells of up to 40 atoms. The k-meshes have 24 to 60 points.", "The Curie–Weiss temperature is much rougher than an ordering temperature, and can have the wrong sign where couplings compete.", "A coupling's neighbours are the number of such pairs that an atom of its first site has, on average.", "With the same couplings, quantum spins S would have mean-field and Curie–Weiss temperatures (S + 1)/S times as large as these classical ones.", "With a U the couplings and magnons may still be too strong. Classical spins order too low, which can hide that in the temperature.", "The values leave out spin–orbit coupling.", "The remaining notes are on the crystal's structure and ground state.", "In our tests on oxides, the gap in r²SCAN with a U missed measured ones by 0.5 eV on average, and was about as often too wide as too narrow.", "With spin–orbit coupling a gap in r²SCAN+U is usually too narrow, so it needn't be nearer the real one than the gap without.", "r²SCAN+U can choose the wrong magnetic order, or give one to a crystal that really has none."], "caution": "Some of these results are doubtful; see the notes after them.", "values": {"neel_temperature_K": null, "mean_field_temperature_K": 2.5, "curie_weiss_temperature_K": -6.3, "model_keeps_the_order": null, "magnon_bandwidth_meV": null, "mean_spins_with_what_they_induce_μB": {"Cr": 3.0}, "chief_couplings": [{"pair": "Cr–Cr", "distance_Å": 5.45, "neighbours": 6, "spins": "parallel", "J_meV": -0.08}, {"pair": "Cr–Cr", "distance_Å": 5.48, "neighbours": 6, "spins": "opposed", "J_meV": -0.18}, {"pair": "Cr–Cr", "distance_Å": 7.73, "neighbours": 6, "spins": "opposed", "J_meV": -0.01}]}, "structure": {"cell": {"a": 5.449, "c": 13.479}, "sites": [["Bi", "3a", 0, 0, 0], ["Bi", "3a", 0, 0, 0.4988], ["Al", "3a", 0, 0, 0.2235], ["Cr", "3a", 0, 0, 0.7219], ["O", "9b", 0.1171, 0.3399, 0.2932], ["O", "9b", 0.1217, 0.7676, 0.796]], "relaxed_in": "r²SCAN+U (U = 1 eV on Cr)", "starting_structure": "a calculated one from the Alexandria database"}, "ground_state": {"method": "r²SCAN+U", "program": "dft", "energy_above_hull_meV_per_atom": 39, "magnetic_order": "antiferromagnetic"}, "notes_on_the_results": {"notes": ["They are fitted to E = −Σ J e·e over pairs of unit vectors, so a positive J favours parallel spins. There are 3 couplings, out to 7.7 Å, which take in those of longer bonds. The fit misses the energies by 0.02 meV per spin, where those energies span 1.1 meV per spin.", "All of one atom's couplings add up to: Cr +0.64 meV. In such a sum each counts as positive where it favours this order. In the model, parallel spins lie 1.1 meV per spin above this order, with the structure held.", "Cooled in UppASD, the model ends in a spiral or canted state, under 0.01 meV per spin below this order. That gain is 0.9% of the cooled state's energy. In that state the Cr–Cr pairs at 5.45 Å that are parallel in this order have a mean cosine of +0.67, and the Cr–Cr pairs at 5.48 Å that are opposed in this order have a mean cosine of −0.88. The gain is under twice what the fit misses its own energies by, so it doesn't show which state is really lower.", "In a classical Monte Carlo (UppASD) the cooled state orders at 1.0 K, against 2.5 K in mean field. Since that state isn't the collinear order that was calculated, only the mean-field figure, which is nearly the same for both, is given as a value. In one direction the order has next to no stiffness, so the Monte Carlo's figure depends much on the shape of the sample that was simulated, and isn't given as a value."]}, "run_times": {"this_property": ["r²SCAN+U single point, 2 runs (20 atoms, 49 k-points, spin-polarised): 17 to 19 s each on 4 vCPUs (AMD EPYC).", "r²SCAN+U single point, 10 runs (spin-polarised): from 13 s (20 atoms, 60 k-points) to 48 s (40 atoms, 24 k-points) on 16 vCPUs (AMD EPYC), summing to 4.3 min.", "UppASD, classical Heisenberg Monte Carlo temperature scan with the model's ground state (2 spins and 18 couplings per cell, supercells of some thousands of spins): 50 s on 16 vCPUs (AMD EPYC).", "Together these used 84 vCPU-minutes."]}}